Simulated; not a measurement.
{"formula": "BaGaSi", "space_group": "P6_3/mmc", "property": "plasma frequency and Fermi velocity", "method": {"name": "r²SCAN", "program": "The DFT code and BoltzTraP2 26.3.1", "known_error": "In our tests on 28 metals, its plasma frequencies missed the measured ones by 13% in the median and were mostly too high, most of all in the magnets Fe and FeSn, at 1.7 and 2.6 times the measured."}, "notes": ["BoltzTraP2 interpolated the bands from 880 irreducible k-points. The sums over the Fermi surface are at 300 K, without spin–orbit coupling. The plasma frequency is Drude's, unscreened. All electrons are taken to have one mean free path λ, which isn't calculated. Correlations that make electrons heavier are left out."], "values": {"plasma_frequency_eV": 3.41, "rms_fermi_velocity_1e5_m_per_s": 5.42, "resistivity_times_mean_free_path_1e-16_ohm_m2": 23.4, "lowest_plasma_frequency_eV": 2.06, "highest_plasma_frequency_eV": 3.92, "resistivity_times_mean_free_path_along_best_axis_1e-16_ohm_m2": 17.9, "resistivity_times_mean_free_path_along_worst_axis_1e-16_ohm_m2": 59.7}, "structure": {"cell": {"a": 4.232, "c": 20.665}, "sites": [["Ba", "2a", 0, 0, 0], ["Ba", "2b", 0, 0, 0.25], ["Ga", "4f", "1/3", "2/3", 0.1252], ["Si", "4f", "1/3", "2/3", 0.6248]], "relaxed_in": "r²SCAN", "starting_structure": "a calculated one from the Open Quantum Materials Database"}, "ground_state": {"method": "r²SCAN", "program": "dft", "energy_above_hull_meV_per_atom": 0, "magnetic_order": "none"}, "notes_on_the_results": {"notes": ["The plasma frequency is 3.92 eV in the ab plane and 2.06 along c, with a root mean square of 3.41. On their own k-mesh, these sums have 0.41 states per eV and atom at the Fermi level.", "The resistivity times λ is 17.9 × 10⁻¹⁶ Ω m² in the ab plane and 59.7 along c, with a harmonic mean of 23.4."]}, "run_times": {"this_property": ["r²SCAN single point with band energies (12 atoms, 162 k-points, bands at 32 k-points): 18 s on 4 vCPUs (AMD EPYC).", "r²SCAN single point with band energies, 8 runs (12 atoms, 162 k-points): from 10 s (bands at 90 k-points) to 37 s (bands at 880 k-points) on 16 vCPUs (AMD EPYC), summing to 2.6 min.", "BoltzTraP2, band interpolation and Boltzmann transport, 5 runs (12 atoms, 6 bands): from 4 s (156 irreducible k-points) to 13 s (880 irreducible k-points) on 4 vCPUs (AMD EPYC), summing to 32 s.", "Together these used 45 vCPU-minutes."]}}